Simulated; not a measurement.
{"fragment": "H", "formula": "H", "covered_by": "F*, 14 in the cell, or 13.0 a nm²", "face": "RuAl(100)", "about": "Part of a network of reactions for the thermal atomic layer deposition of RuAl on itself. The slab was cut from the crystal at rev-vdW-DF2's lattice (a = 2.993 Å), and is 8.8 Å thick, with its lowest 57% of atoms held and Al outermost. In rev-vdW-DF2 it had the lowest surface energy of 8 endings of 5 low-index faces that aren't polar, each in its smallest cell, at chemical potentials midway between those of the film's equilibria with its two neighbouring solids. In rev-vdW-DF2's tests of this slab with Cl, CO and an adatom, a finer k-mesh than the energies' moved an energy of adsorption by up to 0.02 eV (0.9%), a wider cell (where the site was the same) by 0.02 eV (0.9%), and more held layers by 0.02 eV (1.2%), where the percentages are of those energies' mean size.", "method": "Plane-wave PAW DFT in our DFT code. rev-vdW-DF2 made the structures and vibrations, from starts that learned potentials proposed, and r²SCAN+rVV10, optB88-vdW and RPBE are single points on those structures. optB88-vdW is close kin to rev-vdW-DF2, so their agreement shows little. RPBE has no dispersion, so it binds large fragments too weakly, to the slab and to each other. A star marks what is adsorbed. Energies are electronic, with no zero-point energy unless they say so. PET-MAD ran with D3 dispersion. The slab is Al48Ru36, with its lowest 48 atoms held, in a cell of 1.07 nm² by 25 Å, with a dipole correction. Its k-mesh is 2×2 shifted for structures and 3×3 for energies, which are extrapolated from a Gaussian smearing of 0.2 eV. Each energy had a search for lower electronic states. rev-vdW-DF2's also tested for a magnet, and the other methods have spin only where it found one. In a bond or a structure the slab's atoms are marked (s) and the layer's (l), and z is from the slab's highest atom under the layer alone. Atoms count as bonded within 1.22 times the sum of their covalent radii plus 0.1 Å, and hollows of different stacking aren't told apart. Wavenumbers are with the slab held still, so by the reduced mass the stretch of a bond to one of its atoms is too low, by up to about half where that atom is much the lighter. The layer is held still too, so the stretch of a heavy atom's bond to one of its light atoms can be several times too low. The layer's copies are spectators, and whatever the equation names is added to them. Every structure has that same count, which stay whole on the slab but are arranged anew, and its energy is taken against the layer alone, as its own search arranged it, which needn't be the lowest way. What is added can squeeze the spectators into the rest of a small cell, which can cost more than on a wide face at this coverage. Only a metal atom that is added, bare or in a complex, may bond to spectators, and not if one of its ligands is their like. Any other bond to one counts as another species, and so as another step. Whether such a layer would form, or last at a process's temperature, isn't tested here.", "the_layer_alone_in_rev-vdW-DF2": {"copies_by_their_bonds": {"F to 2 Al": 10, "F to 1 Al": 4}, "it_rebuilds_the_face": "It moves atoms of the slab by up to about 1.0 Å."}, "known_errors": ["Against 9 binding energies of H, O and small molecules on Ru, Rh and Ir, derived from measurements, the mean absolute error was 0.33 eV (29% of the mean size) in rev-vdW-DF2, 0.49 (43%) in r²SCAN+rVV10, 0.33 (29%) in optB88-vdW and 0.29 (25%) in RPBE. In rev-vdW-DF2, all of them were too strong. RPBE's error is mostly that of NH₃ and two alkanes, which it binds too weakly or not at all. In rev-vdW-DF2, 7 differences between them of over 0.2 eV (0.61 on average) were 25% off, and 100% had the right sign. So rev-vdW-DF2 missed our pass mark (0.2 eV and 25%, with differences under 50% off and 85% right in sign). Trends between faces are barely tested. No measured case had a halogen, a precursor or a large ligand, or was on Mo or a compound.", "That check is of clean faces. Among spectators only two values were checked, water's binding among O on Ru and CO's barrier to burning among O on Rh (with 0.44 of a layer, against the measured 0.5), and the mean absolute error was 0.18 eV (20% of the mean size) in rev-vdW-DF2, 0.33 (37%) in r²SCAN+rVV10, 0.18 (21%) in optB88-vdW and 0.27 (30%) in RPBE. These are too few for a pass.", "A lower arrangement may exist. A fragment that is no step's reactant has seldom had such a start.", "Of 161 random states and tops on covered faces, a search twice as long from another seed found one lower by over 0.1 eV for 29 (18%), by 1.12 eV at most, and only a higher one for 25. It found one for 1 of the 2 that had none.", "In 14 random cases with no spin in the narrower cells, VASP's r²SCAN+rVV10 gave the saddles' heights over their two ends within 0.008 eV of this program's on average (1.0% of their mean size), and 0.04 eV at worst."], "search": "The learned potential PET-MAD relaxed 68 starts, and then 32 changes to the lowest. One more had DFT's state on the clean face, held while the spectators settled. Some were set aside, as it bonded to a spectator (4 starts); one of the slab's atoms left its site (2 starts). Another learned potential relaxed the lowest again. DFT relaxed 6 of the proposed structures.", "reaction": "0.5 H2(g) → H*", "its_energy_eV": {"covered": {"rev-vdW-DF2": -0.38, "r²SCAN+rVV10": -0.54, "optB88-vdW": -0.33, "RPBE": -0.22, "range": "0.32 eV, 87% of their mean size (0.21 eV without RPBE)", "signs": "agree"}, "clean": {"rev-vdW-DF2": -0.19, "r²SCAN+rVV10": -0.1, "optB88-vdW": -0.25, "RPBE": -0.16}}, "rise_from_the_clean_face_eV": {"rev-vdW-DF2": -0.18, "r²SCAN+rVV10": -0.44, "optB88-vdW": -0.08, "RPBE": -0.06, "range": "0.38 eV, 200% of their mean size (0.36 eV without RPBE)", "signs": "agree"}, "in_rev-vdW-DF2": {"bonded": "H to 1 Ru", "bonded_on_the_clean_face": "H to 1 Al", "bonds_to_the_slab_Å": {"H1–Ru(s)": [1.63]}, "bader_charge_e": -0.34, "work_function_eV": {"the_layer_alone": 6.66, "with_it": 6.61}, "wavenumbers_cm-1": "629 788 1905", "to_the_nearest_spectators_Å": ["H1–F(l) 2.25", "H1–F(l) 2.53", "H1–F(l) 2.53"], "structure_Å": "H1 0.00 0.00 -0.48; Ru(s) 0.12 0.17 -2.10; F(l) 1.08 1.63 0.63; F(l) -2.17 -0.17 0.81; F(l) 0.67 -2.07 0.81"}, "notes_on_the_results": {"doubts": ["H*, with the layer, moves an atom of the slab by about 0.98 Å, so it doesn't simply lie on the face as that was cut."]}, "run_times": ["a search for a fragment's layers with the learned potential PET-MAD (109 atoms): 2,915 s on 16 vCPUs (AMD EPYC).", "anneals by molecular dynamics, and relaxations with a learned potential, and not DFT (98 atoms): 119 s on one shared H100.", "relaxations with a learned potential, and not DFT, 2 runs (98 to 99 atoms): 1 s each on one shared H100.", "rev-vdW-DF2 relaxation of a slab in our DFT code, 10 runs (98 to 99 atoms): 45 to 229 s each on 16 vCPUs (AMD EPYC, Intel Xeon).", "rev-vdW-DF2 single point on a slab in our DFT code, with a search for lower electronic states, 4 runs (98 to 99 atoms): 24 to 579 s each on 16 vCPUs (AMD EPYC, Intel Xeon).", "a search for a fragment's poses with the learned potential PET-MAD (85 atoms): 38 s on 16 vCPUs (AMD EPYC).", "a search for a fragment's poses among spectators with the learned potential PET-MAD (99 atoms): 293 s on 16 vCPUs (Intel Xeon).", "a search for spectators' places around a held fragment with the learned potential PET-MAD (99 atoms): 231 s on 16 vCPUs (AMD EPYC).", "r²SCAN+rVV10 single point on a slab in our DFT code, with a search for lower electronic states, 2 runs (98 to 99 atoms): 114 to 168 s each on 16 vCPUs (AMD EPYC).", "optB88-vdW single point on a slab in our DFT code, with a search for lower electronic states, 2 runs (98 to 99 atoms): 38 to 58 s each on 16 vCPUs (AMD EPYC).", "RPBE single point on a slab in our DFT code, with a search for lower electronic states, 2 runs (98 to 99 atoms): 36 to 45 s each on 16 vCPUs (AMD EPYC).", "rev-vdW-DF2 force constants of an adsorbate by finite differences in our DFT code (99 atoms): 74 s on 16 vCPUs (AMD EPYC)."]}